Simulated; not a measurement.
{"formula": "RhNb3Se6", "space_group": "P6_322", "property": "relaxed structure and formation energy", "method": {"name": "r²SCAN", "program": "dft", "known_error": "On compounds other than oxides and halides in our tests, it missed measured formation enthalpies by 0.06 eV per atom and volumes by 1.6% on average. Its competing phases and elements may have used any of our builds. Put on one zero, their energies agreed within 0.13 meV per atom in nine of ten, but about one magnetic run in fifty ended in another state."}, "notes": ["A learned potential took the relaxation's first steps, and DFT finished it. No distortion of lower symmetry was looked for, except any that an order of spins or orbitals brings, so the crystal may be unstable against one.", "The hull is built from a list of measured and predicted phases of these elements, in the same method. Most of those were relaxed by a learned potential and then loosely by DFT, which in a few left the potential's cell as it was.", "In our tests the cohesive energies of 22 transition metals missed by 0.4 eV per atom on average, and a compound carries its elements' errors in proportion.", "The states at the Fermi level are averaged over about 0.1 eV.", "A label such as Nb1 counts that element's sites, in the structure's order.", "The formation energy is relative to fcc Rh, bcc Nb and trigonal Se.", "Our list of phases has no other structure of this formula, so none was compared.", "The relaxed crystal is itself among the listed phases, one from the Materials Project."], "values": {"formation_energy_eV_per_atom": -0.923, "energy_above_hull_meV_per_atom": 26, "cohesive_energy_eV_per_atom": 4.91, "band_gap_eV": 0.0, "states_at_fermi_level_per_eV_per_atom": 0.45, "unenhanced_sommerfeld_coefficient_mJ_per_K2_per_mol_of_atoms": 1.05, "density_g_per_cm3": 7.13, "volume_Å3_per_atom": 19.92, "magnetic_order": "none", "dimensions_of_bonding": 3, "is_polar": false, "nearest_neighbours_Å": {"Rh–Se": 2.53, "Nb–Se": 2.59}, "neighbours": {"Rh": "6 Se at 2.53 Å and 2 Nb at 3.16 Å [RhSe₆ octahedron]", "Nb1": "6 Se at 2.60 Å and 6 Nb at 3.49 Å [NbSe₆ trigonal prism]", "Nb2": "6 Se (3 at 2.59 and 3 at 2.64 Å), 1 Rh at 3.16 Å and 6 Nb at 3.49 Å [NbSe₆ trigonal prism]", "Se": "1 Rh at 2.53 Å and 3 Nb (1 at 2.59, 1 at 2.60 and 1 at 2.64 Å)"}, "lowest_mixture_of_other_formulas": [{"formula": "RhNb4Se8", "space_group": "P6_3/mmc", "share_of_atoms": 0.929, "formation_energy_eV_per_atom": -0.967, "structure_is_by_analogy": true}, {"formula": "NbRhSe4", "space_group": "Pmn2_1", "share_of_atoms": 0.043, "formation_energy_eV_per_atom": -0.797, "structure_is_by_analogy": true}, {"formula": "NbRh3", "space_group": "P6_3/mmc", "share_of_atoms": 0.029, "formation_energy_eV_per_atom": -0.582, "structure_is_from": "the Materials Project"}], "energy_above_that_mixture_meV_per_atom": 26}, "structure": {"cell": {"a": 6.042, "c": 12.601}, "sites": [["Rh", "2c", "1/3", "2/3", 0.25], ["Nb", "2a", 0, 0, 0], ["Nb", "4f", "1/3", "2/3", 0.5008], ["Se", "12i", 0.0045, 0.3331, 0.8681]], "relaxed_in": "r²SCAN", "before_relaxation": {"source": "a calculated one from the Materials Project", "space_group": "P6_322", "cell": {"a": 6.056, "c": 12.622}, "sites": [["Rh", "2c", "1/3", "2/3", 0.25], ["Nb", "2a", 0, 0, 0], ["Nb", "4f", "1/3", "2/3", 0.5008], ["Se", "12i", 0.0051, 0.3334, 0.8677]]}}, "notes_on_the_results": {"notes": ["Through its 6 Se, Rh shares faces with 2 Nb, and corners with 12 Nb. Through its 6 Se, Nb1 shares edges with 6 Nb, and corners with 6 Rh. Through its 6 Se, Nb2 shares a face with 1 Rh, edges with 6 Nb, and corners with 3 Rh.", "No lower state came from starting with parallel or opposed spins."]}, "run_times": {"relaxation_and_ground_state": ["r²SCAN single point, 9 runs: from 11 s (20 atoms, 108 k-points, spin-polarised, light settings) to 74 s (40 atoms, 54 k-points, spin-polarised, light settings) on 16 vCPUs, summing to 5.1 min.", "r²SCAN single point, 2 runs (20 atoms, light settings): 30 s (108 k-points) and 51 s (144 k-points) on 4 vCPUs (Intel Xeon).", "r²SCAN relaxation (20 atoms, 108 k-points, 5 steps): 38 s on 4 vCPUs (Intel Xeon 6975P-C).", "r²SCAN single point with band energies (20 atoms, 196 k-points, bands at 84 k-points): 68 s on 4 vCPUs (AMD EPYC 9R45).", "Together these used 95 vCPU-minutes."]}}